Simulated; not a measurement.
{"formula": "CdS2O3·2H2O", "space_group": "P2_1/c", "property": "Bader charges", "method": {"name": "r²SCAN+rVV10, with Bader's analysis of the density", "program": "our DFT code", "known_error": "In our tests on over 100 crystals, our DFT code's and VASP's mean charges of an element differed by 0.01 e in the median, and by about 0.3 e at most, in perchlorates, where our DFT code's match a calculation with all the electrons."}, "notes": ["Sites are numbered by element in the order of the structure's list, and are given only where an element's atoms differ by 0.05 e or more.", "A Bader charge is not an oxidation state: in a salt it's usually smaller, and in an alloy it also counts how the atoms share the space.", "Our own script averages the atoms' charges, and gives any maximum of the density on a bond between two like atoms of a non-metal or metalloid to those atoms.", "The remaining notes are on the crystal's structure and ground state.", "The gap in r²SCAN+rVV10 is typically 20 to 30% too narrow, by our tests."], "structure": {"cell": {"a": 5.598, "b": 7.082, "c": 14.014, "beta": 101.51}, "sites": [["Cd", "4e", 0.1286, 0.172, 0.181], ["H", "4e", 0.2472, 0.1649, 0.9818], ["H", "4e", 0.2221, 0.627, 0.4943], ["H", "4e", 0.326, 0.139, 0.5335], ["H", "4e", 0.3826, 0.6398, 0.4164], ["S", "4e", -0.008, 0.5298, 0.1669], ["S", "4e", 0.3039, 0.6818, 0.1601], ["O", "4e", 0.2146, 0.6312, 0.6214], ["O", "4e", 0.2274, 0.5894, 0.4274], ["O", "4e", 0.2979, 0.2274, 0.0444], ["O", "4e", 0.4256, 0.5844, 0.092], ["O", "4e", 0.4516, 0.6998, 0.2589]], "relaxed_in": "r²SCAN+rVV10", "starting_structure": "a measured one from the Crystallography Open Database"}, "values": {"mean_charges_e": {"Cd": 1.28, "H": 0.64, "S": 1.41, "O": -1.33}, "charges_of_unlike_sites_e": {"S1": -0.46, "S2": 3.27, "O1": -1.39, "O2": -1.24, "O3": -1.24, "O4": -1.39, "O5": -1.39}, "mean_basin_volumes_Å3": {"Cd": 16.0, "H": 1.8, "S": 16.4, "O": 16.0}}, "ground_state": {"method": "r²SCAN+rVV10", "program": "our DFT code", "energy_above_hull_meV_per_atom": 39, "magnetic_order": "none"}, "run_times": {"this_property": ["Our DFT code, r²SCAN+rVV10 single point with Bader charges (48 atoms, 84 k-points): 30 s on 16 vCPUs (AMD EPYC)."]}}